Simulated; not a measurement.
{"formula": "BaAg2S2", "space_group": "P-3m1", "property": "surface energy and band edges", "of": {"face": "(1 0 -1 1)", "termination": "Ag, with S at 0.71 Å beneath it as cut"}, "method": {"name": "r²SCAN on a slab, with HSE06 for the band edges that are marked so", "program": "dft", "known_error": "In our tests on ten faces, ionisation energies were on average 0.4 eV off in HSE06 and 0.8 in r²SCAN, and up to 1.1 and 1.7 too low (MgO), and seven faces' affinities 0.3 and 0.4 eV off on average, and up to 0.9 and 1.2; the surface energy is untested."}, "notes": ["The band edges are the crystal's own, and leave out the face's states in the gap.", "The slab is bare and stoichiometric. A learned potential (PET-OMat) chose its cut and starting positions, from which r²SCAN relaxed it, with its middle held. A reconstruction may have been missed.", "The remaining notes are on the crystal's structure and ground state.", "A real form can lie above another if it is made at high pressure or temperature. DFT can also misrank two forms, as r²SCAN puts rutile above anatase, and hcp Co above bcc.", "r²SCAN puts Cu's and Ag's filled d levels too high, so such a compound's gap is typically 0.6 to 1.1 eV too narrow, and can close."], "caution": "The crystal's structure or ground state is in some doubt; see the notes after the results.", "values": {"surface_energy_J_per_m2": 0.29, "ionisation_energy_eV": 4.35, "electron_affinity_eV": 2.97, "ionisation_energy_hse06_eV": 4.75, "electron_affinity_hse06_eV": 2.78, "gap_at_face_eV": 1.2, "filled_surface_states_above_valence_top_eV": 0.18, "tensile_surface_stress_averaged_over_directions_N_per_m": 0.2, "outer_atoms_move_out_from_slab_middle_A": {"Ag": -0.8}}, "structure": {"cell": {"a": 4.385, "c": 7.241}, "sites": [["Ag", "2d", "1/3", "2/3", 0.3764], ["Ba", "1a", 0, 0, 0], ["S", "2d", "1/3", "2/3", 0.7441]], "relaxed_in": "r²SCAN", "starting_structure": "a measured one from the Crystallography Open Database", "slab": {"atoms": 35, "thickness_A": 23.5, "surface_cell": {"a": 4.38, "b": 8.47, "gamma": 75.0}}}, "ground_state": {"method": "r²SCAN", "program": "dft", "energy_above_hull_meV_per_atom": 26, "magnetic_order": "none"}, "notes_on_the_results": {"notes": ["The cut breaks 5.6 Ag–S (2.68 Å) and 5.6 Ba–S (3.14 Å) bonds per nm², besides 2.8 Ag–Ag (3.10 Å) contacts, for the two new faces together.", "The remaining notes are on the crystal's structure and ground state.", "The crystal lies 26 meV per atom above another structure of this formula, one from our own calculations in space group R-3."]}, "run_times": {"this_property": ["The learned potential PET-OMat, first guess at the structure, which DFT may not use (5 atoms): 8 s on 4 vCPUs (Intel Xeon).", "The learned potential PET-OMat, screening and relaxations of candidate slabs, 3 runs (at most 128 atoms): from 16 s (1 face) to 3.1 min (12 faces) on 16 vCPUs (AMD EPYC), summing to 4.2 min.", "r²SCAN relaxation in a fixed cell, 4 runs (8 k-points, cell with vacuum): from 17 s (35 atoms, 3 steps) to 31 s (40 atoms, 4 steps) on 16 vCPUs (AMD EPYC), summing to 86 s.", "r²SCAN relaxation in a fixed cell, 2 runs (16 k-points, cell with vacuum): 10 s (10 atoms, 3 steps) and 13 s (15 atoms, 2 steps) on 4 vCPUs (AMD EPYC).", "r²SCAN single point, 3 runs (cell with vacuum): from 11 s (25 atoms, 15 k-points) to 23 s (40 atoms, 10 k-points) on 16 vCPUs (AMD EPYC), summing to 51 s.", "r²SCAN single point, 9 runs: from 6 s (5 atoms, 100 k-points) to 54 s (30 atoms, 10 k-points, cell with vacuum) on 4 vCPUs (AMD EPYC), summing to 2.7 min.", "r²SCAN single point with band energies, 2 runs (cell with vacuum): 50 s (35 atoms, 15 k-points, bands at 35 k-points) and 51 s (40 atoms, 10 k-points, bands at 21 k-points) on 16 vCPUs (AMD EPYC).", "r²SCAN single point with band energies, 3 runs: from 6 s (5 atoms, 75 k-points, bands at 1 k-point) to 20 s (15 atoms, 25 k-points, bands at 16 k-points, cell with vacuum) on 4 vCPUs (AMD EPYC), summing to 33 s.", "HSE06 single point (5 atoms, 144 k-points): 13 s on 16 vCPUs (AMD EPYC).", "HSE06 single point, 3 runs (cell with vacuum): from 25 s (10 atoms, 9 k-points) to 12 min (30 atoms, 6 k-points) on 16 vCPUs (AMD EPYC), summing to 19 min.", "Together these used 7.6 vCPU-hours.", "These runs were for 3 cuts of its faces together."]}}